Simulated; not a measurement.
{"formula": "CaLa2Rh", "space_group": "P6_3/mmc", "property": "Bader charges", "method": {"name": "r²SCAN, with Bader's analysis of the density", "program": "our DFT code", "known_error": "In our tests on over 100 crystals, our DFT code's and VASP's mean charges of an element differed by 0.01 e in the median, and by about 0.3 e at most, in perchlorates, where our DFT code's match a calculation with all the electrons."}, "notes": ["A Bader charge is not an oxidation state: in a salt it's usually smaller, and in an alloy it also counts how the atoms share the space.", "Our own script averages the atoms' charges, and gives any maximum of the density on a bond between two like atoms of a non-metal or metalloid to those atoms.", "The remaining notes are on the crystal's structure and ground state.", "r²SCAN can give a metal moments that are too large, or that the real one lacks, and can choose the wrong order."], "caution": "Some of these results are doubtful; see the notes after them.", "values": {"mean_charges_e": null}, "structure": {"cell": {"a": 4.113, "c": 19.982}, "sites": [["Ca", "2c", "1/3", "2/3", 0.25], ["La", "4f", "1/3", "2/3", 0.5796], ["Rh", "2a", 0, 0, 0]], "relaxed_in": "r²SCAN", "starting_structure": "a calculated one from the Alexandria database"}, "ground_state": {"method": "r²SCAN", "program": "our DFT code", "energy_above_hull_meV_per_atom": 37, "magnetic_order": "ferromagnetic", "kind_of_order_is_decided_in_this_method": false}, "notes_on_the_results": {"notes": ["A run for this analysis departs from the ground state's: a moment differs by 0.31 μB. So one of the two isn't converged, or they are in different states. For that reason its figures, which follow, don't count as the crystal's values.", "Bader charges, in e, as each element's mean: La +0.83 and Rh −1.76.", "The density has maxima away from the nuclei, whose 0.22 electrons per formula unit belong to no atom.", "Some are so faint that a small change of the density could remove them. Ca has +0.32 e with them and about +0.10 without, so its charge is not settled.", "The atoms' regions have mean volumes, in Å³, of: Ca 40.2, La 35.5 and Rh 30.6. They leave out 3% of the cell, where the density is under 0.001 electrons per bohr³ or belongs to no atom.", "The remaining notes are on the crystal's structure and ground state.", "The magnetic order is undecided, since a rougher run with opposed spins, which are slight within the atomic spheres, ended near or below parallel spins and wasn't followed up."]}, "run_times": {"this_property": ["Our DFT code, r²SCAN single point with Bader charges, 2 runs (8 atoms, 432 k-points, spin-polarised): 2.8 to 2.9 min each on 4 vCPUs (Intel Xeon)."]}}